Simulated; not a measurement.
{"material": "amorphous Si₇₆Y₁₃Al₁₁ oxide", "family": "silicate glasses and oxynitrides", "design": {"base": "Si", "second": "Al", "second_percent": 11, "third": "Y", "third_percent": 13, "fourth": null, "fourth_percent": 0, "nitrogen": 0}, "nominal_atomic_percent": {"Al": 3.82, "O": 65.28, "Si": 26.39, "Y": 4.51}, "method": "The learned potential PET-MAD-S 1.6 cooled 6 melts of about 98 atoms (starting temperature 4000 to 4500 K) at 88 to 98 K/ps, with its pressure corrected to DFT's, to 45% of their starting temperature, and then to 300 K in a few ps. r²SCAN+rVV10 then relaxed each glass's atoms and volume at 0 K. Springs kept the hot anions from pairing. So fast a quench leaves more disorder than a real glass has, and the composition may really crystallise or unmix. VASP then calculated the cells in r²SCAN+rVV10 at one k-point, without spin. A cell counts as relaxed if no force is over 0.15 eV/Å. A learned potential proposes how the ions follow a strain or a field, and directions in which it slides are pinned. That can leave one cell's modulus a fifth too high. The moduli are Voigt's averages, an upper bound. Neighbours are counted within 1.32 times the cation's usual distance to its three nearest anions, and their means are over the cations. The mean bond length averages each kind of bond's median. The formation energy is from the elements' crystals and molecules, whose runs had their own cutoff and k-meshes, with no correction. The electrons' responses are plain r²SCAN's. The spectrum is of independent electrons on a finer mesh, with the empty bands raised by HSE06's shift. Tauc's line is fitted where α is 30,000 to 200,000 per cm, and no gap is given where it ends well below the cells' lowest transitions. The index is at 633 nm, from ε∞ in a finite field, with that spectrum's dispersion.", "check_against_measurements": {"summary": "Against measurements on dense films and bulk glasses of oxides and oxynitrides, this method's mean error, and its root-mean-square error in a change, were: density 1% low and 5% (45 cases); Young's modulus 18% low and 21% (29 cases); index 1% high and 3% (34 cases); dielectric constant κ 3% low and 37% (76 cases); Tauc gap 13% low and 23% (31 cases, and 1 with no value). Over amorphous materials of all sorts, they were 1% high and 2% for 50 bond lengths, and 1% high and 13% for 53 coordination numbers. No formation energy or thermal conductivity was compared.", "properties": {"density": {"bar": "met", "least_change_taken_as_resolved": "12%"}, "Young's modulus": {"bar": "missed, with an error in a change of 21% (23% among films), against a bar of 11% and 64% for predicting no change", "least_change_taken_as_resolved": "26%"}, "refractive index": {"bar": "missed, with an error in a change of 4.1% among films, against a bar of 3.5% and 19% for predicting no change", "least_change_taken_as_resolved": "7%"}, "dielectric constant κ": {"bar": "missed, with an error in a change of 37% (45% among films), against a bar of 15% and 90% for predicting no change", "least_change_taken_as_resolved": "45%"}, "Tauc gap": {"bar": "missed, with an error in a change of 23%, against a bar of 9% and 39% for predicting no change", "least_change_taken_as_resolved": "26%"}, "mean bond length": {"bar": "missed, with an error in a change of 2.7% among films, against a bar of 2% and 22% for predicting no change", "least_change_taken_as_resolved": "4%"}, "mean coordination number": {"bar": "missed, with an error in a change of 13% (15% among films), against a bar of 10% and 69% for predicting no change", "least_change_taken_as_resolved": "17%"}}}, "density_g_per_cm3": {"mean": 2.738, "standard_error": 0.035, "cells": 6}, "youngs_modulus_gpa": {"mean": 79.783, "standard_error": 5.305, "cells": 6}, "refractive_index": {"mean": 1.561, "standard_error": 0.011, "cells": 4}, "static_dielectric_constant": {"mean": 5.696, "standard_error": 0.11, "cells": 4}, "tauc_gap_ev": {"mean": 6.627, "standard_error": 0.091, "cells": 4}, "mean_coordination": {"mean": 4.27, "standard_error": 0.028, "cells": 6}, "mean_bond_length_angstrom": {"mean": 1.76, "standard_error": 0.008, "cells": 6}, "formation_energy_ev_per_atom": {"mean": -3.08, "standard_error": 0.006, "cells": 6}, "reuss_lower_bound_on_youngs_modulus_gpa": 70.974, "neighbours": {"Al": {"O": {"number": 4.136, "median_distance_angstrom": 1.768}}, "O": {"Al": {"number": 0.237, "median_distance_angstrom": 1.768}, "Si": {"number": 1.63, "median_distance_angstrom": 1.62}, "Y": {"number": 0.401, "median_distance_angstrom": 2.328}}, "Si": {"O": {"number": 4.013, "median_distance_angstrom": 1.62}}, "Y": {"O": {"number": 5.923, "median_distance_angstrom": 2.328}}}, "spectrum": {"note": "Near and below the gap it includes the defect states that so fast a quench leaves.", "photon_energy_ev": [5.6, 6.1, 6.6, 7.1, 7.6, 8.1, 8.6, 9.1, 9.6], "epsilon_2": [0.0, 0.005, 0.031, 0.092, 0.264, 0.515, 0.855, 1.068, 1.34]}, "notes_on_the_results": {"remarks": ["HSE06's highest filled and lowest empty levels at Γ, which may be a defect's, lie 5.91, 5.95, 5.76, 5.81 eV apart in the cells. It puts the six levels on each side of the gap 1.17 eV further apart, on average, than r²SCAN does.", "Tauc's line is fitted to the cells' mean r²SCAN spectrum of independent electrons, raised by that much, where α is 30,000 to 200,000 cm⁻¹. α first reaches 10,000 cm⁻¹ at 6.80 eV and 100,000 cm⁻¹ at 8.05 eV.", "The cells' own indices are 1.591, 1.556, 1.555, 1.542, and those cells' mean density is 2.729 g/cm³."]}, "run_times": ["melt and quench on the learned potential PET-MAD-S 1.6 (with VASP's single points, to correct its pressure), 6 runs (98 atoms): 6,887 to 7,353 s each on 4 vCPUs (AMD EPYC).", "r²SCAN+rVV10 relaxation in VASP, 6 runs (98 atoms): 366 to 889 s each on 16 vCPUs (AMD EPYC).", "r²SCAN response to a field in VASP, 4 runs (98 atoms): 1,442 to 2,403 s each on 16 vCPUs (AMD EPYC).", "r²SCAN+rVV10 force constants in VASP, 4 runs (98 atoms): 547 to 620 s each on 16 vCPUs (AMD EPYC, Intel Xeon).", "r²SCAN+rVV10 elastic constants in VASP, 6 runs (98 atoms): 605 to 1,158 s each on 16 vCPUs (AMD EPYC, Intel Xeon).", "HSE06 levels in VASP, 4 runs (98 atoms): 121 to 241 s each on 16 vCPUs (AMD EPYC).", "r²SCAN optical spectrum in VASP, 4 runs (98 atoms): 551 to 676 s each on 16 vCPUs (AMD EPYC).", "r²SCAN response to a field in VASP (again, by damped steps, as the Born charges had missed their sum rule) (98 atoms): 1,093 s on 16 vCPUs (Intel Xeon)."]}